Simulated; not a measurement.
{"formula": "CrTiN", "space_group": "P4/nmm", "property": "magnetic moments under pressure", "method": {"name": "r²SCAN, from cells of slightly less and more volume with the shape and atoms relaxed, at 0 K", "program": "dft", "known_error": "In our tests of r²SCAN on three strongly magnetic metals, the net moment's fall with pressure was within 12% of the measured one in two of them, but three times too small in YFe₂, and in 29 crystals whose d ln m/d ln V was 1 or more, another meta-GGA found no magnetic order in half, and typically differed by a factor of two in the rest."}, "notes": ["r²SCAN can give V, Cr or Mn moments that are too large, or that the real metal lacks, and may then make it far too soft. In one test, on ten metals in which a third or more of the atoms were of those elements and had at least 1 μB, three bulk moduli were 24 to 43% below the measured ones, and the rest within 18%.", "The remaining notes are on the crystal's structure and ground state.", "r²SCAN can give a metal moments that are too large, or that the real one lacks, and can choose the wrong order.", "r²SCAN puts the magnetic metals Cr, Fe and Co too low in energy beside many of their compounds, so this crystal's energy above the hull may be too high."], "structure": {"origin_choice": 2, "cell": {"a": 2.991, "c": 7.201}, "sites": [["Cr", "2c", 0.25, 0.25, 0.0856], ["Ti", "2c", 0.25, 0.25, 0.6436], ["N", "2c", 0.25, 0.25, 0.3581]], "relaxed_in": "r²SCAN", "starting_structure": "a calculated one from the Alexandria database"}, "values": {"log_moment_slope_with_log_volume": 2.94, "hydrostatic_bulk_modulus_GPa": 187}, "ground_state": {"method": "r²SCAN", "program": "dft", "energy_above_hull_meV_per_atom": 58, "magnetic_order": "antiferromagnetic"}, "notes_on_the_results": {"notes": ["With 2% less and more volume (steps of 0.02 in ln V), and the shape and atoms relaxed, in the same magnetic order, the pressure changes by +3.92 and −3.55 GPa, which is a bulk modulus of 187 GPa. Each 1% of volume changes a by 0.29% and c by 0.43%.", "The integral of the spin density's size, which is 0.86 μB per atom, changes by −6.01% when squeezed and by +5.76% when stretched, so d ln m/d ln V is 2.94."]}, "run_times": {"this_property": ["r²SCAN relaxation in a fixed cell, 5 runs (12 atoms, 676 k-points, spin-polarised): from 14 s (2 steps) to 36 s (4 steps) on 16 vCPUs (AMD EPYC), summing to 2.0 min."]}}